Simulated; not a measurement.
{"formula": "BaCu(SeO4)2", "space_group": "P-1", "property": "relaxed structure and formation energy", "method": {"name": "r²SCAN+U (U = 3 eV on Cu)", "program": "dft", "known_error": "On oxides, oxysalts and halides of mono- and divalent Cu in our tests, each left out of the fit of its elements' energies, it missed measured formation enthalpies by 0.02 eV per atom on average. Its competing phases and elements may have used any of our builds. Put on one zero, their energies agreed within 0.13 meV per atom in nine of ten, but about one magnetic run in fifty ended in another state."}, "notes": ["A learned potential took the relaxation's first steps, and DFT finished it. No distortion of lower symmetry was looked for, except any that an order of spins or orbitals brings, so the crystal may be unstable against one.", "The hull is built from a list of measured and predicted phases of these elements, in the same method. Most of those were relaxed by a learned potential and then loosely by DFT, which in a few left the potential's cell as it was.", "The energies of the metals with a U, and of O₂, F₂ and Cl₂, each have a shift that is fitted to measured formation enthalpies.", "A label such as O1 counts that element's sites, in the structure's order.", "The formation energy is relative to bcc Ba, Cu's fitted energy, trigonal Se and O₂'s fitted energy.", "Our list of phases has no other structure of this formula, so none was compared.", "In our tests on ten oxides and oxychlorides of divalent Cu, the gap in r²SCAN with a U missed measured ones by 0.4 eV on average, and was from 1.0 too narrow to 0.4 too wide.", "r²SCAN+U can choose the wrong magnetic order, or give one to a crystal that really has none.", "With a U, an order of the d orbitals can distort a crystal far more than it really does."], "caution": "Some of these results are doubtful; see the notes after them.", "values": {"formation_energy_eV_per_atom": -1.349, "energy_above_hull_meV_per_atom": 37, "band_gap_eV": 2.33, "gap_is_direct": false, "least_direct_gap_eV": 2.37, "density_g_per_cm3": 4.88, "volume_Å3_per_atom": 13.8, "magnetic_order": "ferromagnetic", "kind_of_order_is_decided_in_this_method": false, "net_moment_μB_per_formula_unit": 1.0, "dimensions_of_bonding": 3, "is_polar": false, "nearest_neighbours_Å": {"Se–O": 1.63, "Cu–O": 1.99, "Ba–O": 2.9}, "neighbours": {"Ba": "12 O at 2.90 to 3.21 Å [distorted BaO₁₂ cuboctahedron]", "Cu": "6 O (4 at 1.99 and 2 at 2.32 Å) [CuO₆ octahedron, uneven bonds, angles 87 to 93°]", "Se": "4 O (1 at 1.63, 1 at 1.65 and 2 at 1.66 Å) [SeO₄ tetrahedron, angles 105 to 114°]", "O1 and O2": "1 Se at 1.66 Å, 1 Cu at 1.99 Å (Se–O–Cu 125 to 128°) and 1 Ba at 3.09 to 3.21 Å", "O3": "1 Se at 1.65 Å and 3 Ba (1 at 2.90, 1 at 2.94 and 1 at 2.95 Å)", "O4": "1 Se at 1.63 Å, 1 Cu at 2.32 Å (Se–O–Cu 126°) and 1 Ba at 2.98 Å"}, "shortest_distances_of_other_pairs_Å": {"Ba–Se": 3.49}, "lowest_mixture_of_other_formulas": [{"formula": "BaSeO4", "space_group": "Pnma", "share_of_atoms": 0.5, "formation_energy_eV_per_atom": -1.973, "structure_is_from": "the Materials Project"}, {"formula": "CuSeO4", "space_group": "Pnma", "share_of_atoms": 0.5, "formation_energy_eV_per_atom": -0.8, "structure_is_from": "the Materials Project"}], "energy_above_that_mixture_meV_per_atom": 37}, "structure": {"cell": {"a": 4.937, "b": 5.008, "c": 8.048, "alpha": 88.13, "beta": 72.35, "gamma": 61.76}, "sites": [["Ba", "1a", 0, 0, 0], ["Cu", "1g", 0, 0.5, 0.5], ["Se", "2i", 0.4988, 0.7442, 0.277], ["O", "2i", 0.1421, 0.7522, 0.3376], ["O", "2i", 0.2258, 0.5429, 0.656], ["O", "2i", 0.3658, 0.3285, 0.9401], ["O", "2i", 0.4645, 0.0757, 0.3245]], "relaxed_in": "r²SCAN+U (U = 3 eV on Cu)", "before_relaxation": {"source": "a calculated one from the Alexandria database", "space_group": "R-3", "cell": {"a": 5.085, "c": 23.226}, "sites": [["Ba", "3a", 0, 0, 0], ["Cu", "3b", 0, 0, 0.5], ["Se", "6c", 0, 0, 0.24], ["O", "6c", 0, 0, 0.3126], ["O", "18f", 0.0085, 0.3537, 0.8875]]}}, "notes_on_the_results": {"notes": ["Another state ties with parallel spins, which are shown by convention.", "The lowest orders that were compared lie within 1 meV per magnetic atom of each other, so in this method the crystal would order only below about 10 K, if at all, unless other pairs of spins couple more strongly.", "The crystal's relaxation began in space group R-3 with 12 atoms in the primitive cell, and didn't keep that symmetry.", "Through its 12 O, Ba shares edges with 6 Ba and 6 Se, and corners with 6 Cu. Through its 6 O, Cu shares corners with 6 Ba and 6 Se. Through its 4 O, Se shares edges with 3 Ba, and corners with 3 Cu.", "The magnetic order is undecided, since the lowest states are too close to rank with confidence.", "The gap depends on the order: in r²SCAN+U and on the same k-points, another state, with opposed spins and no net moment, has a gap that is 0.12 eV wider.", "Occupations of the d shells' natural orbitals, out of 1 for each spin, with U = 3 eV on Cu: Cu, majority 1.00 × 2, 0.99 × 3 and minority 1.00 × 2, 0.99 × 2, 0.26.", "The electrons with a U may settle in several states, and this is the lowest that a search found in this cell. The orbitals with a U have less symmetry than the starting structure, and the atoms were free to follow.", "The band gap is indirect, from the zone-boundary point k = (0, 0.5, 0) to a point near k = (0.2, 0.34, 0.45). Both edges of the gap belong to the minority spin. The least direct gap within one spin lies at a point near k = (0.11, 0.5, 0.33). Here k is in the reciprocal axes of the conventional cell."]}, "run_times": {"relaxation_and_ground_state": ["The learned potential PET-MAD, first guess at the structure, which DFT may not use (12 atoms): 17 s on 4 vCPUs (AMD EPYC).", "r²SCAN+U single point (12 atoms, 64 k-points, spin-polarised): 21 s on 4 vCPUs (AMD EPYC).", "r²SCAN+U search for the lowest filling of the orbitals, 3 runs (12 atoms, spin-polarised, light settings): from 11 s (18 k-points) to 64 s (25 k-points) on 4 vCPUs (AMD EPYC), summing to 88 s.", "r²SCAN+U single point, 13 runs (12 atoms): from 11 s (60 k-points, light settings) to 26 s (60 k-points, spin-polarised) on 4 vCPUs (AMD EPYC), summing to 4.3 min.", "r²SCAN+U single point, 13 runs (spin-polarised): from 8 s (24 atoms, 40 k-points, light settings) to 30 s (24 atoms, 128 k-points) on 16 vCPUs (AMD EPYC), summing to 2.7 min.", "r²SCAN+U relaxation, 2 runs (12 atoms, spin-polarised, 7 steps): 16 s (60 k-points) and 17 s (64 k-points) on 16 vCPUs (AMD EPYC).", "r²SCAN+U single point with band energies, 2 runs (12 atoms, 256 k-points, spin-polarised): 19 s (bands at 37 k-points) and 29 s (bands at 230 k-points) on 16 vCPUs (AMD EPYC).", "Together these used 91 vCPU-minutes."]}}